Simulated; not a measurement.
{"series": "Displacing an atom A, bonded to 4 X, in crystals AX of the zinc blende structure, with the kick's direction fixed (random direction 4, along [0.34 0.92 −1], 49° from pointing at a bonded neighbour)", "what_changes": "the crystal", "about": "These values are gathered from the members' own records, and the series may have further members that aren't given here. A pair of members is compared in the methods that have both. The methods disagree on it if two put it in opposite orders, each by more than any stated margin, and it's otherwise too close to tell if one is within that margin. Signs are counted likewise. A percentage is null where the mean size is within the margin. Agreement between methods doesn't show that they're right.", "quantities": [{"quantity": "the threshold displacement energy for any lasting damage, in eV", "methods_and_checks": ["Molecular dynamics in r²SCAN, in VASP, from rest, in cells of about 140 to 200 atoms. The damage may be among any of the crystal's elements, and not only the struck one. In tetrahedral semiconductors this method passed its check against measurements. It sets r²SCAN's least threshold for a vacancy and an interstitial, over 10 to 16 directions, against one study's least threshold for each atom, as measured by irradiation with electrons: Si in Si, 10.4 against 12.9 eV (−19%, Loferski and Rappaport, Phys. Rev. 111, 432 (1958)); Ge in Ge, 9.52 against 14.5 eV (−34%, Loferski and Rappaport, Phys. Rev. 111, 432 (1958)); C in diamond, 31.1 against 35 eV (−11%, Phys. Rev. B 14, 3690 (1976)); C in SiC (3C), 18 against 21 eV (−14%, Limoge, C. R. Physique 9, 370 (2008)); As in GaAs, 10.4 against 10 eV (+4%, Barry et al., IEEE Trans. Nucl. Sci. 37, 1726 (1990)); P in InP, 10.4 against 8 eV (+30%, Massarani and Bourgoin, Phys. Rev. B 34, 2470 (1986)); Ga in GaN, 23.7 against 19 eV (+25%, IEEE Trans. Nucl. Sci. (2002)). The median error is 19%, against a pass mark of 25%. Of the 13 pairs whose measured values differ by a factor of 1.5 or more, 11 are in the right order, against a mark of 80%, and the error in their log ratios is 32% of those ratios' size, against a mark of 50%. Our rule for an empty site was changed after InP's first results had been seen. That is 7 of the 14 atoms that were planned, and the rest were left out for their cost and their little use in chips. Indium in InP wasn't among them, as its two measurements disagree (3 to 4 eV, and 6.7), but our 10.4 eV is at least 55% over both, and with 6.7 the pairs' order would just miss its mark. Our damage may be among any element and has to last only a picosecond or less, whereas a measurement is put down to one element, and sees only defects that last far longer."], "members": [{"member": "Al in AlAs", "r²SCAN": 9.52}, {"member": "Al in AlSb", "r²SCAN": 7.24}, {"member": "B in BN", "r²SCAN": 70.8, "RPBE": 64.5}, {"member": "Ga in GaP", "r²SCAN": 11.4}, {"member": "Ga in GaSb", "r²SCAN": 6.61}, {"member": "In in InP", "r²SCAN": 13.7}, {"member": "Si in SiGe", "note": "This ordered crystal stands in for the alloy in chips, which is random.", "r²SCAN": 10.4, "PBEsol": 15.0}]}, {"quantity": "the threshold displacement energy for a vacancy and an interstitial, in eV", "methods_and_checks": ["Molecular dynamics in r²SCAN, in VASP, from rest, in cells of about 140 to 200 atoms. The damage may be among any of the crystal's elements, and not only the struck one. In tetrahedral semiconductors this method passed its check against measurements. It sets r²SCAN's least threshold for a vacancy and an interstitial, over 10 to 16 directions, against one study's least threshold for each atom, as measured by irradiation with electrons: Si in Si, 10.4 against 12.9 eV (−19%, Loferski and Rappaport, Phys. Rev. 111, 432 (1958)); Ge in Ge, 9.52 against 14.5 eV (−34%, Loferski and Rappaport, Phys. Rev. 111, 432 (1958)); C in diamond, 31.1 against 35 eV (−11%, Phys. Rev. B 14, 3690 (1976)); C in SiC (3C), 18 against 21 eV (−14%, Limoge, C. R. Physique 9, 370 (2008)); As in GaAs, 10.4 against 10 eV (+4%, Barry et al., IEEE Trans. Nucl. Sci. 37, 1726 (1990)); P in InP, 10.4 against 8 eV (+30%, Massarani and Bourgoin, Phys. Rev. B 34, 2470 (1986)); Ga in GaN, 23.7 against 19 eV (+25%, IEEE Trans. Nucl. Sci. (2002)). The median error is 19%, against a pass mark of 25%. Of the 13 pairs whose measured values differ by a factor of 1.5 or more, 11 are in the right order, against a mark of 80%, and the error in their log ratios is 32% of those ratios' size, against a mark of 50%. Our rule for an empty site was changed after InP's first results had been seen. That is 7 of the 14 atoms that were planned, and the rest were left out for their cost and their little use in chips. Indium in InP wasn't among them, as its two measurements disagree (3 to 4 eV, and 6.7), but our 10.4 eV is at least 55% over both, and with 6.7 the pairs' order would just miss its mark. Our damage may be among any element and has to last only a picosecond or less, whereas a measurement is put down to one element, and sees only defects that last far longer."], "members": [{"member": "Al in AlAs", "r²SCAN": 9.52}, {"member": "Al in AlSb", "r²SCAN": 7.24}, {"member": "B in BN", "r²SCAN": 70.8}, {"member": "Ga in GaP", "r²SCAN": 11.4}, {"member": "Ga in GaSb", "r²SCAN": 6.61}, {"member": "In in InP", "r²SCAN": 13.7}, {"member": "Si in SiGe", "note": "This ordered crystal stands in for the alloy in chips, which is random.", "r²SCAN": 10.4}]}, {"quantity": "the energy stored in the relaxed damage that the weakest damaging kick leaves, in eV", "methods_and_checks": ["Single points in VASP, without spin, on the damage that r²SCAN's molecular dynamics left, relaxed in r²SCAN. The members' damage may be of different kinds. These energies haven't been checked against measurements."], "members": [{"member": "Al in AlAs", "r²SCAN": 5.43, "PBEsol": 4.61, "RPBE": 4.7, "HSE06": 5.48}, {"member": "Al in AlSb", "r²SCAN": 4.64, "PBEsol": 3.82, "RPBE": 3.89, "HSE06": 4.93}, {"member": "B in BN", "r²SCAN": 14.16, "PBEsol": 14.04, "RPBE": 14.09, "HSE06": 14.42}, {"member": "Ga in GaP", "r²SCAN": 6.43, "PBEsol": 5.56, "RPBE": 5.65, "HSE06": 6.54}, {"member": "Ga in GaSb", "r²SCAN": 4.08, "PBEsol": 3.18, "RPBE": 3.14, "HSE06": 4.66}, {"member": "In in InP", "r²SCAN": 5.48, "PBEsol": 4.84, "RPBE": 4.85, "HSE06": 5.64}, {"member": "Si in SiGe", "note": "This ordered crystal stands in for the alloy in chips, which is random.", "r²SCAN": 7.02, "PBEsol": 5.49, "RPBE": 5.64, "HSE06": 7.22}], "agreement": {"margin": 0.2, "all methods": {"on_each_member's_sign": {"agree": 7, "disagree": 0}, "on_each_pair's_order": {"agree": 19, "disagree": 0, "too_close_to_tell": 2}}, "PBEsol against r²SCAN": {"on_each_member's_sign": {"agree": 7, "disagree": 0}, "on_each_pair's_order": {"agree": 19, "disagree": 0, "too_close_to_tell": 2}, "mean_difference": -0.814, "mean_absolute_difference_as_percent_of_the_mean_size": 12.1, "mean_absolute_difference_in_changes_between_members_as_percent_of_their_mean_size": 13.3}, "RPBE against r²SCAN": {"on_each_member's_sign": {"agree": 7, "disagree": 0}, "on_each_pair's_order": {"agree": 19, "disagree": 0, "too_close_to_tell": 2}, "mean_difference": -0.754, "mean_absolute_difference_as_percent_of_the_mean_size": 11.2, "mean_absolute_difference_in_changes_between_members_as_percent_of_their_mean_size": 12.8}, "HSE06 against r²SCAN": {"on_each_member's_sign": {"agree": 7, "disagree": 0}, "on_each_pair's_order": {"agree": 20, "disagree": 0, "too_close_to_tell": 1}, "mean_difference": 0.236, "mean_absolute_difference_as_percent_of_the_mean_size": 3.5, "mean_absolute_difference_in_changes_between_members_as_percent_of_their_mean_size": 5.7}}}]}